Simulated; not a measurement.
{"formula": "LaNiSi", "space_group": "P2_13", "property": "electric field gradients and quadrupole couplings", "method": {"name": "r²SCAN", "program": "our DFT code", "known_error": "In our tests on 74 crystals, 83 quadrupole couplings of various elements lay typically 10% from the measured ones, and within 25% four times in five, though small ones can be far off."}, "notes": ["The gradients are for atoms at rest. Vzz is the tensor's principal value of largest size. A coupling is the size of eQVzz/h, for the isotope's tabulated quadrupole moment Q (Stone, IAEA, INDC(NDS)-0833, 2021).", "The gradient at Ni is less sure than the known error says. In our repeats of gradients over 0.3 × 10²¹ V/m² that passed our other checks, our DFT code's and VASP's sizes differed by over a quarter at 17 of 48 sites of Ni and 12 of 44 of Ir, against 4% of all others."], "caution": "Some of these results are doubtful; see the notes after them.", "values": {"sites": {"La": {"Vzz_1e21_V_per_m2": -2.85, "asymmetry": 0.0, "Vzz_axis": "along ⟨111⟩ (along its bonds to Ni and Si)", "isotope": "139La", "quadrupole_coupling_size_MHz": 14.2, "highest_NQR_line_MHz": 3.04}, "Ni": {"Vzz_1e21_V_per_m2": 2.26, "asymmetry": 0.0, "isotope": "61Ni", "quadrupole_coupling_size_MHz": 8.84, "highest_NQR_line_MHz": 4.42}, "Si": {"Vzz_1e21_V_per_m2": 2.57, "asymmetry": 0.0}}}, "structure": {"cell": {"a": 6.226}, "sites": [["La", "4a", 0.1175, 0.1175, 0.1175], ["Ni", "4a", 0.8386, 0.8386, 0.8386], ["Si", "4a", 0.4098, 0.4098, 0.4098]], "relaxed_in": "r²SCAN", "starting_structure": "a calculated one from the Alexandria database"}, "ground_state": {"method": "r²SCAN", "program": "our DFT code", "energy_above_hull_meV_per_atom": 0, "magnetic_order": "none"}, "notes_on_the_results": {"notes": ["Among the atoms of La, Vzz lies along 4 different directions.", "At Ni and Si, a coarser mesh of k-points may change the gradient by up to a quarter, or by 0.04 × 10²¹ V/m² where it is small."]}, "run_times": {"this_property": ["Our DFT code, r²SCAN single point with electric field gradients (12 atoms, 864 k-points): 20 s on 16 vCPUs (Intel Xeon).", "Our DFT code, r²SCAN single point with electric field gradients (12 atoms, 432 k-points): 33 s on 4 vCPUs (Intel Xeon).", "Together these used 7.5 vCPU-minutes."]}}